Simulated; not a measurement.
{"formula": "CuZn2InSe4", "space_group": "I-42m", "property": "Seebeck coefficient against doping and temperature", "of": {"carriers": "holes"}, "method": {"name": "Boltzmann equation at a constant relaxation time, on HSE06's bands with spin–orbit coupling", "program": "The DFT code and BoltzTraP2 26.3.1", "known_error": "In our tests on 16 doped crystals with gaps under 1 eV in r²SCAN, it missed 66 measured coefficients by 20 μV/K in the median, and nine in ten by under 70. Our tests had bands that were fitted to HSE06's levels at fewer k-points."}, "notes": ["Each mass is that of one parabolic band with as many holes and the same conductivity or Seebeck coefficient.", "The values without an axis are for grains of all orientations side by side.", "While one sign of carrier conducts, the coefficient depends on how the relaxation time changes with energy, and not on its length. The second set of values has scattering in proportion to the density of states, which in doped crystals missed measurements by more, nearly always falling short, and sometimes had the wrong sign.", "Doping only moves the Fermi level in the static crystal's bands, which is crude at 10²¹ per cm³. Phonon drag and polarons are left out, and whether the crystal can be so doped or so heated isn't calculated.", "The remaining notes are on the crystal's structure and ground state.", "r²SCAN puts Cu's and Ag's filled d levels too high, so such a compound's gap is typically 0.6 to 1.1 eV too narrow, and can close."], "structure": {"cell": {"a": 5.735, "c": 11.497}, "sites": [["Cu", "2a", 0, 0, 0], ["Zn", "4d", 0, 0.5, 0.25], ["In", "2b", 0, 0, 0.5], ["Se", "8i", 0.2356, 0.2356, 0.1284]], "relaxed_in": "r²SCAN", "starting_structure": "a calculated one from the Materials Project"}, "values": {"net_doping_per_cm3": [1e+18, 1e+19, 1e+20, 1e+21], "seebeck_coefficient_microvolt_per_K": {"300 K": [492, 303, 142, 55], "600 K": [619, 422, 238, 105], "900 K": [693, 496, 304, 144]}, "seebeck_coefficient_with_scattering_by_density_of_states_microvolt_per_K": {"300 K": [375, 195, 80, 20], "600 K": [514, 320, 149, 44], "900 K": [583, 393, 207, 69]}, "seebeck_coefficient_by_axis_microvolt_per_K": {"a": {"300 K": [488, 299, 142, 55], "600 K": [617, 421, 236, 105], "900 K": [692, 494, 303, 143]}, "c": {"300 K": [503, 310, 144, 55], "600 K": [623, 426, 240, 106], "900 K": [696, 498, 306, 145]}}, "conductivity_over_relaxation_time_1e18_per_ohm_m_s": {"300 K": [0.039, 0.38, 3.6, 30], "600 K": [0.035, 0.35, 3.4, 30], "900 K": [0.032, 0.32, 3.1, 29]}, "conductivity_over_relaxation_time_by_axis_1e18_per_ohm_m_s": {"a": {"300 K": [0.041, 0.4, 3.8, 31], "600 K": [0.036, 0.36, 3.5, 31], "900 K": [0.033, 0.33, 3.3, 29]}, "c": {"300 K": [0.034, 0.33, 3.3, 29], "600 K": [0.032, 0.32, 3.1, 28], "900 K": [0.03, 0.3, 2.9, 27]}}, "undoped_seebeck_coefficient_microvolt_per_K": {"900 K": -542}, "undoped_seebeck_coefficient_with_scattering_by_density_of_states_microvolt_per_K": {"900 K": -760}, "undoped_seebeck_coefficient_by_axis_microvolt_per_K": {"a": {"900 K": -541}, "c": {"900 K": -545}}, "undoped_conductivity_over_relaxation_time_1e18_per_ohm_m_s": {"900 K": 0.001}, "undoped_conductivity_over_relaxation_time_by_axis_1e18_per_ohm_m_s": {"a": {"900 K": 0.0011}, "c": {"900 K": 0.00096}}, "undoped_carriers_of_each_sign_per_cm3": {"900 K": 4700000000000000.0}, "fermi_level_below_the_valence_band_top_eV": {"300 K": [-0.07, -0.01, 0.08, 0.26], "600 K": [-0.22, -0.1, 0.04, 0.25], "900 K": [-0.39, -0.21, -0.03, 0.22]}, "conductivity_mass_in_electron_masses": {"300 K": [0.73, 0.74, 0.78, 0.93], "600 K": [0.81, 0.81, 0.84, 0.94], "900 K": [0.88, 0.88, 0.9, 0.99]}, "seebeck_mass_in_electron_masses": {"300 K": [0.99, 1.0, 1.2, 1.9], "600 K": [1.3, 1.3, 1.4, 1.9], "900 K": [1.6, 1.6, 1.6, 1.9]}, "highest_power_factor_over_relaxation_time_1e10_W_per_m_K2_s": {"300 K": 9.2, "600 K": 33, "900 K": 59}, "doping_at_that_power_factor_per_cm3": {"300 K": 1e+21, "600 K": 1e+21, "900 K": 1e+21}, "seebeck_coefficient_at_that_power_factor_microvolt_per_K": {"300 K": 55, "600 K": 105, "900 K": 144}, "with_a_coefficient_of_at_least_100_microvolt_per_K": {"highest_power_factor_over_relaxation_time_1e10_W_per_m_K2_s": {"300 K": 7.7}, "doping_at_that_power_factor_per_cm3": {"300 K": 2e+20}, "seebeck_coefficient_at_that_power_factor_microvolt_per_K": {"300 K": 100}}, "gap_of_these_bands_eV": 1.37}, "ground_state": {"method": "r²SCAN", "program": "dft", "energy_above_hull_meV_per_atom": 5, "magnetic_order": "none"}, "notes_on_the_results": {"notes": ["HSE06's levels were calculated at every k-point. A rough fit to them, from r²SCAN's bands, served only to choose the first of those k-points.", "The bands have a gap of 1.37 eV, against a gap of 0.65 eV in r²SCAN with spin–orbit coupling.", "Within 0.3 eV of their top, the valence bands have maxima at Γ (one valley) and at Γ (one valley, 0.05 eV lower).", "The sums count the calculated bands' states within 1.2 eV of the band edges, with BoltzTraP2's limit on the Fermi function's argument (fd._FD_XMAX) set to 60. For the second set, our script finds the mean squared velocity at each energy in bins of 0.005 meV, on up to eight randomly shifted k-meshes.", "BoltzTraP2 interpolated the bands from 124 k-points that symmetry leaves distinct, and misses further points near the edges by about 1 meV. As a check, the sums were repeated with those further points in the interpolation, with other random shifts. That changes the given tables of Seebeck coefficients and conductivities by 1% or less, with a coefficient's size taken as at least 86 μV/K and at most 500.", "The undoped values hang on the gap, and the coefficient above all on the assumption that electrons and holes have the same relaxation time. At 900 K they hold only for a perfect crystal, since a real one's defects can outnumber so few carriers. At 300 and 600 K so few carriers cross the gap that they aren't given.", "The highest power factor is sought among the dopings of 10¹⁷ to 10²¹ per cm³ that give the coefficient the carriers' own sign, and leave the Fermi level within 0.5 eV of the gap. At 300, 600 and 900 K it is still rising at one of those limits. At 300 K its coefficient is under 100 μV/K in size, so the carriers' own conduction of heat would leave a poor thermoelectric."]}, "run_times": {"this_property": ["r²SCAN+SOC single point with band energies, 4 runs (8 atoms, 5×5×5 k-mesh): from 15 s (bands at 16 k-points) to 47 s (bands at 75 k-points) on 16 vCPUs (AMD EPYC), summing to 1.8 min.", "r²SCAN+SOC single point with band energies (8 atoms, 5×5×5 k-mesh, bands at 5 k-points): 20 s on 4 vCPUs (Intel Xeon 6975P-C).", "Gaussian-process model of a hybrid's correction to the bands, 3 runs: 1 s each on 4 vCPUs (Intel Xeon), summing to 3 s.", "HSE06+SOC single point with band energies, 3 runs (8 atoms, 16 k-points, light settings): from 2.6 min (bands at 15 k-points) to 46 min (bands at 152 k-points) on 16 vCPUs, summing to 51 min.", "BoltzTraP2, band interpolation and Boltzmann transport, 2 runs (8 atoms, 10 bands): 28 s (124 irreducible k-points) and 36 s (152 irreducible k-points) on 4 vCPUs (Intel Xeon).", "BoltzTraP2, band interpolation and search for valleys (8 atoms, 10 bands, 124 irreducible k-points): 17 s on 4 vCPUs (Intel Xeon).", "Together these used 14 vCPU-hours."]}}